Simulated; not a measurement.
{"formula": "Bi5Se8", "space_group": "F-43m", "property": "plasma frequency and Fermi velocity", "method": {"name": "r²SCAN+rVV10", "program": "The DFT code and BoltzTraP2 26.3.1", "known_error": "In our tests on 28 metals, its plasma frequencies missed the measured ones by 13% in the median and were mostly too high, most of all in the magnets Fe and FeSn, at 1.7 and 2.6 times the measured."}, "notes": ["BoltzTraP2 interpolated the bands from 56 irreducible k-points. The sums over the Fermi surface are at 300 K, without spin–orbit coupling. The plasma frequency is Drude's, unscreened. All electrons are taken to have one mean free path λ, which isn't calculated. Correlations that make electrons heavier are left out."], "values": {"plasma_frequency_eV": 0.91, "rms_fermi_velocity_1e5_m_per_s": 1.2, "resistivity_times_mean_free_path_1e-16_ohm_m2": 74.1}, "structure": {"cell": {"a": 11.97}, "sites": [["Bi", "4a", 0, 0, 0], ["Bi", "16e", 0.3839, 0.3839, 0.3839], ["Se", "16e", 0.1309, 0.1309, 0.1309], ["Se", "16e", 0.6215, 0.6215, 0.6215]], "relaxed_in": "r²SCAN+rVV10", "starting_structure": "a calculated one from the Alexandria database"}, "ground_state": {"method": "r²SCAN+rVV10", "program": "dft", "energy_above_hull_meV_per_atom": 115, "magnetic_order": "none"}, "notes_on_the_results": {"notes": ["On their own k-mesh, these sums have 0.72 states per eV and atom at the Fermi level."]}, "run_times": {"this_property": ["r²SCAN+rVV10 single point with band energies, 5 runs (13 atoms, 5×5×5 k-mesh): from 9 s (bands at 16 k-points) to 57 s (bands at 320 k-points) on 16 vCPUs (AMD EPYC), summing to 2.5 min.", "BoltzTraP2, band interpolation and Boltzmann transport, 3 runs (13 atoms, 4 bands): from 2 s (16 irreducible k-points) to 2 s (56 irreducible k-points) on 4 vCPUs (AMD EPYC), summing to 6 s.", "Together these used 40 vCPU-minutes."]}}